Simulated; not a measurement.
{"formula": "MnGaCr2Te6", "space_group": "R3", "property": "electric field gradients and quadrupole couplings", "method": {"name": "r²SCAN+rVV10", "program": "dft", "known_error": "In our tests on 74 crystals, none a known magnet or with a U, 83 quadrupole couplings lay typically 10% from the measured ones, but small ones can be far off, and in four salts with nearly degenerate d orbitals Fe's Mössbauer splittings were mostly 1.6 to 3 times too large."}, "notes": ["The gradients are for atoms at rest. Vzz is the tensor's principal value of largest size. A coupling is the size of eQVzz/h, for the isotope's tabulated quadrupole moment Q (Stone, IAEA, INDC(NDS)-0833, 2021). A site's number counts its element's sites in the structure's order.", "Spin–orbit coupling is left out, which can move the gradients at and beside Te. In our tests it moved some heavy elements' by next to nothing, and Bi's in Bi₂Se₃ by over half.", "The gradients are those of the magnetic state, whose order, uneven filling of the orbitals or slight distortion can give a site a gradient or an asymmetry that the structure's symmetry forbids. Where it makes a site's atoms differ, the largest is given. An NQR line leaves out the hyperfine field of that order, which would split it.", "The remaining notes are on the crystal's structure and ground state.", "r²SCAN+rVV10 can give a metal moments that are too large, or that the real one lacks, and can choose the wrong order."], "caution": "Some of these results are doubtful; see the notes after them.", "values": {"sites": {"Mn": {"Vzz_1e21_V_per_m2": 0.31, "asymmetry": 0.0, "isotope": "55Mn", "quadrupole_coupling_size_MHz": 2.45, "highest_NQR_line_MHz": 0.735}, "Ga": {"Vzz_1e21_V_per_m2": 1.82, "asymmetry": 0.0, "Vzz_axis": "along c", "isotope": "69Ga", "quadrupole_coupling_size_MHz": 7.53, "highest_NQR_line_MHz": 3.76}, "Cr1": {"Vzz_1e21_V_per_m2": 0.2, "asymmetry": 0.0, "isotope": "53Cr", "quadrupole_coupling_size_MHz": 0.733, "highest_NQR_line_MHz": 0.366}, "Cr2": {"Vzz_1e21_V_per_m2": 0.19, "asymmetry": 0.0, "isotope": "53Cr", "quadrupole_coupling_size_MHz": 0.676, "highest_NQR_line_MHz": 0.338}, "Te1": {"Vzz_1e21_V_per_m2": -12.4, "asymmetry": 0.84}, "Te2": {"Vzz_1e21_V_per_m2": 14.3, "asymmetry": 0.74}}}, "structure": {"cell": {"a": 6.957, "c": 18.632}, "sites": [["Mn", "3a", 0, 0, 0], ["Ga", "3a", 0, 0, 0.4922], ["Cr", "3a", 0, 0, 0.1933], ["Cr", "3a", 0, 0, 0.6892], ["Te", "9b", -0.0015, 0.6884, 0.5964], ["Te", "9b", 0.0314, 0.3542, 0.7627]], "relaxed_in": "r²SCAN+rVV10", "starting_structure": "a calculated one from the Alexandria database"}, "ground_state": {"method": "r²SCAN+rVV10", "program": "dft", "energy_above_hull_meV_per_atom": 92, "magnetic_order": "ferromagnetic"}, "notes_on_the_results": {"notes": ["By Löwdin's projections, Ga's p orbital along the axis of Vzz holds 0.63 electrons, and the two across it 0.65 each on average. These counts move charge from anions to cations, so they compare only between sites with like neighbours, and to about 0.03 electron. In our tests an imbalance of under 0.2 electron followed the gradient poorly.", "At Mn, Cr1, Cr2, Te1 and Te2, a coarser mesh of k-points may change the gradient by up to a quarter, or by 0.04 × 10²¹ V/m² where it is small.", "Where the asymmetry is near 1, Vzz's sign and axis say little.", "The remaining notes are on the crystal's structure and ground state.", "The Mn ions lie on a symmetry axis and, by a rough count from the net moment, may have their d level partly filled, and no run started from a Jahn–Teller distortion that alternates from ion to ion. So r²SCAN+rVV10 could have missed a gap that needs such a distortion, or an order of the orbitals or charges."]}, "run_times": {"this_property": ["r²SCAN+rVV10 single point with electric field gradients, 2 runs (10 atoms, spin-polarised): 2.8 min (9×9×9 k-mesh) and 4.4 min (12×12×12 k-mesh) on 16 vCPUs (Intel Xeon).", "r²SCAN+rVV10 single point (10 atoms, 7×7×7 k-mesh, spin-polarised): 84 s on 16 vCPUs (AMD EPYC).", "Together these used 2.3 vCPU-hours."]}}